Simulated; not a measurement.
{"formula": "BaSr2Sn3O9", "space_group": "C2", "property": "orbital make-up of the electronic states", "method": {"name": "r²SCAN, with Löwdin's projections of the states", "program": "our DFT code", "known_error": "In our tests on 61 crystals, our DFT code and VASP agreed within 0.05 eV on a centre and 1 point on a share nine times in ten, but another choice of orbitals often changes a share by 10 to 60% of itself, and typically moves a centre by 0.1 eV, or by 0.3 for an early metal's d and 0.7 for a metal's p."}, "notes": ["Our DFT code projects the states on free atoms' orbitals, made orthogonal by Löwdin's method, and our own script averages over energy, so counts and shares are approximate.", "A shell's centre is the mean energy of the middle 80% of its filled states, over all its element's atoms, and its marks are the means around their 10% and 90% points. Its count includes its share of the bonds, so a formally empty shell has one too.", "What a shell has below the lowest energy that is counted, as in the 2s bands of N, O and F, is left out, so its count can be short.", "Energies are from the valence-band top, and states are counted down to −12 eV, or −17 for Ba 5p and Sn 5s. A shell may have gaps between its marks, so its centre is a mean and needn't be a level. Weight in a distant band can pull a mark far out, and the centre too.", "The shares of the highest filled and the lowest empty state are means over any states that are degenerate with them. Those within 0.3 eV can differ, since a flatter band nearby can outweigh that state.", "The rest of the states lies in shells that aren't named, such as most elements' outer s, or in no orbital, as between the atoms. Most metals' empty p shells aren't projected on, so their neighbours' counts and shares take in part of that weight.", "The empty d shells of Ba and Sr are projected on for the shares, and not for the counts.", "The d shells of Ba and Sr are wide enough to take in part of the neighbours' states, so their weight in the filled states can be too high.", "These states are calculated without spin–orbit coupling, which would split Ba 5p and Sn 5p.", "The remaining notes are on the crystal's structure and ground state.", "The gap of an oxide of Zn, Cd, In or tetravalent Sn in r²SCAN is often half the real one."], "structure": {"cell": {"a": 9.973, "b": 5.794, "c": 14.083, "beta": 90.25}, "sites": [["Ba", "4c", 0.1668, 0, 0.3327], ["Sr", "2a", 0, 0.4984, 0], ["Sr", "2b", 0, 0.5067, 0.5], ["Sr", "4c", 0.1668, 0.0087, 0.8353], ["Sn", "4c", 0.0004, 0.5018, 0.7523], ["Sn", "4c", 0.1664, 0.0024, 0.082], ["Sn", "4c", 0.1665, 0.001, 0.584], ["O", "2a", 0, 0.9348, 0], ["O", "2b", 0, 0.0611, 0.5], ["O", "4c", 0.0564, 0.2439, 0.1556], ["O", "4c", 0.0667, 0.7457, 0.6569], ["O", "4c", 0.0993, 0.2464, 0.6781], ["O", "4c", 0.1078, 0.7383, 0.1705], ["O", "4c", 0.1666, 0.4597, 0.3319], ["O", "4c", 0.1661, 0.5688, 0.8359], ["O", "4c", 0.2214, 0.2623, 0.9906], ["O", "4c", 0.229, 0.7417, 0.4938]], "relaxed_in": "r²SCAN", "starting_structure": "a calculated one from the Materials Project"}, "values": {"filled_shells": {"Ba 5p": {"electrons_per_atom": 5.9, "centre_eV": -10.0, "lower_mark_eV": -10.2, "upper_mark_eV": -8.4}, "Sn 5s": {"electrons_per_atom": 0.6, "centre_eV": -6.58, "lower_mark_eV": -9.4, "upper_mark_eV": -4.2}, "Sn 5p": {"electrons_per_atom": 0.9, "centre_eV": -3.74, "lower_mark_eV": -5.9, "upper_mark_eV": -1.8}, "O 2p": {"electrons_per_atom": 5.2, "centre_eV": -1.69, "lower_mark_eV": -4.8, "upper_mark_eV": -0.4}}, "shares_within_0.3_eV_of_the_valence_band_top_percent": {"O 2p": 96, "Sr 4d": 1, "Ba 5d": 1, "the rest": 2}, "shares_within_0.3_eV_of_the_conduction_band_bottom_percent": {"Sn 5s": 51, "O 2p": 17, "Sn 5p": 1, "Sr 4d": 1, "the rest": 31}, "shares_of_the_highest_filled_state_percent": {"O 2p": 96, "Sr 4d": 1, "Ba 5d": 1, "the rest": 1}, "shares_of_the_lowest_empty_state_percent": {"Sn 5s": 51, "O 2p": 15, "the rest": 33}}, "ground_state": {"method": "r²SCAN", "program": "our DFT code", "energy_above_hull_meV_per_atom": 11, "magnetic_order": "none"}, "notes_on_the_results": {"notes": ["The highest energy at which Ba 5p holds most of the states is −9.75 eV, and the next band begins 1.15 eV above that."]}, "run_times": {"this_property": ["Our DFT code, r²SCAN single point with density of states, 2 runs (30 atoms, 75 k-points, 484-point k-mesh for the density of states): 1.9 to 2.6 min each on 16 vCPUs (AMD EPYC).", "Of these, the runs added for the analysis of the shells (methods run: r²SCAN) used 30 vCPU-minutes.", "Of these, the runs added for the analysis of the band edges (methods run: r²SCAN) used 41 vCPU-minutes.", "A calculation may also rest on runs that weren't added for it."]}}